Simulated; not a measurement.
{"formula": "AlP3O9", "space_group": "Cc", "property": "spin–orbit splittings at the band edges", "method": {"name": "r²SCAN with spin–orbit coupling", "program": "dft", "known_error": "In our tests on 11 semiconductors with no atom heavier than tellurium, r²SCAN's split-off energies were typically 5% under the measured ones (in Carrier and Wei, arXiv:cond-mat/0403409), while its gaps are usually too narrow, and its spin splittings have had only one test against measurement (Sakano et al., arXiv:1205.3005)."}, "notes": ["The bands, and so the gap, were made self-consistent with spin–orbit coupling, with no atom moved.", "Coordinates of k are in the reciprocal axes of the conventional cell.", "The remaining notes are on the crystal's structure and ground state.", "A crystal with this formula and space group has been made, but this one began from another, predicted structure, and needn't have the same arrangement of atoms.", "The gap in r²SCAN is typically 20 to 30% too narrow, by our tests."], "values": {"r²SCAN_gap_without_the_coupling_eV": 6.62, "r²SCAN_gap_with_the_coupling_eV": 6.62, "valence_top_at": "zone-boundary point k = (0.5, 0.5, −0.5)", "conduction_bottom_at": "Γ", "valence_spin_splitting_meV": 0, "valence_spin_splitting_coefficient_α_eV_Å": "under 0.05", "conduction_spin_splitting_meV": 0, "conduction_spin_splitting_coefficient_α_eV_Å": "under 0.05"}, "structure": {"cell": {"a": 12.877, "b": 6.328, "c": 9.251, "beta": 126.28}, "sites": [["Al", "4a", 0, 0.2403, 0], ["P", "4a", 0.133, 0.1017, 0.8203], ["P", "4a", 0.2439, 0.4596, 0.7402], ["P", "4a", 0.3652, 0.0895, 0.6772], ["O", "4a", 0.0253, 0.1203, 0.837], ["O", "4a", 0.1094, 0.0323, 0.1719], ["O", "4a", 0.1476, 0.4017, 0.0905], ["O", "4a", 0.171, 0.3312, 0.8008], ["O", "4a", 0.2623, 0.0386, 0.0041], ["O", "4a", 0.2851, 0.2933, 0.6552], ["O", "4a", 0.3576, 0.4392, 0.4027], ["O", "4a", 0.4011, 0.0322, 0.3383], ["O", "4a", 0.4703, 0.1514, 0.6628]], "relaxed_in": "r²SCAN", "starting_structure": "a calculated one from the Alexandria database"}, "ground_state": {"method": "r²SCAN", "program": "dft", "energy_above_hull_meV_per_atom": 12, "magnetic_order": "none"}, "notes_on_the_results": {"notes": ["Without the coupling, neither edge is a threefold level that lies clear of the other bands, so no split-off energy is given.", "Spins at the valence edge: the band's two branches lie within 1 meV of each other. Near the zone-boundary point k = (0.5, 0.5, −0.5) they have no splitting that is linear in k, or one with a coefficient under 0.05 eV Å.", "Spins at the conduction edge: the band's two branches lie within 1 meV of each other. Near Γ they have no splitting that is linear in k, or one with a coefficient under 0.05 eV Å.", "The remaining notes are on the crystal's structure and ground state.", "The crystal lies 12 meV per atom above another structure of this formula, a measured one (COD 2225399) in space group P2_1/c."]}, "run_times": {"this_property": ["r²SCAN+SOC single point with band energies (26 atoms, 36 k-points, with a search for the band edges over many further k-points): 78 s on 16 vCPUs (AMD EPYC)."]}}